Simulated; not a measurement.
{"formula": "NiPd3Te8", "space_group": "C2/m", "property": "one free layer's structure and bands, and the energy to peel it off the crystal", "method": {"name": "r²SCAN+rVV10, with HSE06 for the gap that is marked so", "program": "dft", "known_error": "In our tests its exfoliation energies lay within the wide scatter of measurements for three crystals and 35% under the one measurement for a fourth, the gaps of 11 monolayers were on average a fifth narrower than tunnelling spectra give on a substrate (which itself narrows them), and the ionisation energies of three dichalcogenides were within 0.15 eV of the usual values on a substrate, so that with the narrow gaps their affinities came out 0.4 to 0.6 eV too large, while wide-gap BN's ionisation energy was 1.5 eV too small. Those tests were all without HSE06."}, "notes": ["Energies are for each Å² that the layer has in the crystal.", "The layer's other figures leave out spin–orbit coupling.", "The shortest contact between the crystal's layers is Te–Te.", "The layer was relaxed with about 14 Å of vacuum between its images, keeping its symmetry, and wasn't tested for distortions or unstable vibrations. Its cell is converged to about 0.3% by its stress, with any steps made between relaxations in fixed cells.", "The space group and the ground state are the bulk crystal's, as are the sizes of the errors in the later notes, though their warnings about the method hold for the layer too."], "caution": "Some of these results are doubtful; see the notes after them.", "structure": {"free_layer": {"layer_group_in_its_standard_setting": "p-3m1", "cell": {"a": 7.837, "b": 7.837, "gamma": 120.0}, "columns": ["element", "x", "y", "height_Å"], "atoms": [["Ni", 0.0, 0.0, 0.0], ["Pd", 0.0, 0.5, 0.0], ["Pd", 0.5, 0.0, 0.0], ["Pd", 0.5, 0.5, 0.0], ["Te", 0.6667, 0.3333, -1.424], ["Te", 0.1604, 0.3207, -1.369], ["Te", 0.1604, 0.8396, -1.369], ["Te", 0.6793, 0.8396, -1.369], ["Te", 0.3207, 0.1604, 1.369], ["Te", 0.8396, 0.1604, 1.369], ["Te", 0.8396, 0.6793, 1.369], ["Te", 0.3333, 0.6667, 1.424]], "relaxed_in": "r²SCAN+rVV10"}, "bulk_crystal": {"cell": {"a": 10.354, "b": 8.017, "c": 8.659, "beta": 126.72}, "sites": [["Ni", "2a", 0, 0, 0], ["Pd", "2b", 0, 0.5, 0], ["Pd", "4f", 0.25, 0.25, 0.5], ["Te", "4i", 0.0316, 0, 0.321], ["Te", "4i", 0.4675, 0, 0.6668], ["Te", "8j", 0.2096, 0.2412, 0.1603]], "relaxed_in": "r²SCAN+rVV10", "starting_structure": "a calculated one from the Alexandria database"}}, "values": {"exfoliation_energy_meV_per_Å2": 38.5, "exfoliation_energy_meV_per_atom": 178, "layer_band_gap_eV": 0.07, "layer_gap_is_direct": false, "layer_least_direct_gap_eV": 0.72, "layer_valence_top_at": "Γ", "layer_conduction_bottom_at": "M", "layer_band_gap_hse06_eV": 0.24, "layer_band_gap_with_spin_orbit_eV": 0.0, "layer_ionisation_energy_eV": 4.61, "layer_electron_affinity_eV": 4.55, "layer_magnetic_order": "none", "layer_thickness_between_outermost_nuclei_Å": 2.85, "layer_strain_when_freed_percent": -2.2, "layer_spacing_in_the_crystal_Å": 5.18, "shortest_contact_between_layers_Å": 3.34}, "ground_state": {"method": "r²SCAN+rVV10", "program": "dft", "energy_above_hull_meV_per_atom": 4, "magnetic_order": "none"}, "notes_on_the_results": {"notes": ["Where the edges lie is less sure than the gap, since other valleys may come close.", "In HSE06, by the DFT code, at the same positions and without spin–orbit coupling, the layer's gap is 0.24 eV, indirect by 0.69 eV. The crystal's gap in HSE06 is zero.", "In the DFT code's r²SCAN+rVV10, the layer's gap is none, or under 0.05 eV, with spin–orbit coupling and 0.07 eV without. The coupling may have inverted the bands, which wasn't tested."]}, "run_times": {"this_property": ["r²SCAN+rVV10 single point, 16 runs (12 atoms): from 11 s (49 k-points, cell with vacuum) to 71 s (637 k-points) on 16 vCPUs, summing to 11 min.", "r²SCAN+rVV10 single point, 2 runs (12 atoms, cell with vacuum): 8 s (16 k-points) and 19 s (50 k-points) on 4 vCPUs (AMD EPYC).", "r²SCAN+rVV10 relaxation in a fixed cell, 4 runs (12 atoms, 49 k-points, cell with vacuum): from 13 s to 23 s (both of those: 4 steps) on 16 vCPUs, summing to 70 s.", "r²SCAN+rVV10 single point with band energies, 6 runs (12 atoms, 16 k-points, cell with vacuum): from 15 s (bands at 37 k-points) to 22 s (bands at 51 k-points) on 16 vCPUs (AMD EPYC), summing to 1.8 min.", "r²SCAN+rVV10 single point with band energies, 2 runs (12 atoms, 16 k-points, bands at 10 k-points, cell with vacuum): 17 to 19 s each on 4 vCPUs (AMD EPYC).", "HSE06 single point with band energies, 6 runs (12 atoms, 18 k-points, cell with vacuum): from 39 s (bands at 3 k-points) to 1.9 min (bands at 21 k-points) on 32 vCPUs (AMD EPYC), summing to 8.5 min.", "HSE06 single point with band energies (12 atoms, 60 k-points, bands at 11 k-points): 41 s on 16 vCPUs (AMD EPYC).", "HSE06 single point (12 atoms, 18 k-points, cell with vacuum): 34 s on 32 vCPUs (AMD EPYC).", "HSE06 single point (12 atoms, 60 k-points): 30 s on 16 vCPUs (AMD EPYC).", "r²SCAN+rVV10+SOC single point with band energies (12 atoms, 50 k-points, bands at 11 k-points, cell with vacuum): 35 s on 16 vCPUs (AMD EPYC).", "Together these used 9.1 vCPU-hours."]}}